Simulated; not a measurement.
{"formula": "Ca6AuN", "space_group": "C2/m", "property": "one free layer's structure and bands, and the energy to peel it off the crystal", "method": {"name": "r²SCAN+rVV10", "program": "dft", "known_error": "Layers with moments or a Hubbard U are all but untested against measurement, and in our tests of r²SCAN+rVV10 on others its exfoliation energies lay within the wide scatter of measurements for three crystals and 35% under the one measurement for a fourth, and of gapless layers only graphene has been compared, whose work function it put 0.3 eV too low."}, "notes": ["The layer's values leave out spin–orbit coupling.", "The free layer keeps the order of spins that it has within the crystal, and no other was tried.", "r²SCAN can give a metal moments that the real one lacks, so the layer's may be false, and so may the bands that it has with them.", "The layer was relaxed with about 14 Å of vacuum between its images, keeping its symmetry, and wasn't tested for distortions or unstable vibrations. Its cell is converged to about 0.3% by its stress, with any steps made between relaxations in fixed cells.", "The space group and the ground state are the bulk crystal's, as are the sizes of the errors in the later notes, though their warnings about the method hold for the layer too."], "caution": "Some of these results are doubtful; see the notes after them.", "structure": {"free_layer": {"layer_group_in_its_standard_setting": "p112/m", "cell": {"a": 6.79, "b": 6.535, "gamma": 104.69}, "columns": ["element", "x", "y", "height_Å"], "atoms": [["Ca", 0.297, 0.268, -1.709], ["Ca", 0.703, 0.732, -1.709], ["Ca", 0.2584, 0.7153, 0.0], ["Ca", 0.7416, 0.2847, 0.0], ["Ca", 0.297, 0.268, 1.709], ["Ca", 0.703, 0.732, 1.709], ["Au", 0.0, 0.0, 0.0], ["N", 0.5, 0.5, 0.0]], "relaxed_in": "r²SCAN+rVV10"}, "bulk_crystal": {"cell": {"a": 6.884, "b": 11.324, "c": 6.582, "beta": 105.88}, "sites": [["Ca", "4i", 0.2487, 0, 0.6967], ["Ca", "8j", 0.1898, 0.3468, 0.7381], ["Au", "2a", 0, 0, 0], ["N", "2d", 0, 0.5, 0.5]], "relaxed_in": "r²SCAN+rVV10", "starting_structure": "a calculated one from the Alexandria database"}}, "values": {"exfoliation_energy_meV_per_Å2": null, "exfoliation_energy_without_relaxing_the_layer_meV_per_Å2": 67.6, "layer_band_gap_eV": null, "layer_spacing_in_the_crystal_Å": 5.66, "shortest_contact_between_layers_Å": 3.97}, "ground_state": {"method": "r²SCAN+rVV10", "program": "dft", "energy_above_hull_meV_per_atom": 79, "magnetic_order": "ferromagnetic", "kind_of_order_is_decided_in_this_method": false}, "notes_on_the_results": {"notes": ["As the free layer relaxes it breaks or forms bonds (Ca–Ca goes from 3.68 to 4.29 Å), so it's no longer the crystal's layer. So the relaxed layer's figures are unreliable, and none is given as a value. Its structure is given as its runs left it.", "The shortest contact between the crystal's layers is Ca–Ca, which may be partly a chemical bond, unlike those in the van der Waals crystals of our tests.", "The remaining notes are on the crystal's structure and ground state.", "The magnetic order is undecided, since no order with opposed spins was tried. DFT often gives a metal weak moments that the real one lacks, so this one's may not be real."]}, "run_times": {"this_property": ["r²SCAN+rVV10 single point, 8 runs (8 atoms, spin-polarised): from 37 s (72 k-points, cell with vacuum) to 3.4 min (864 k-points) on 16 vCPUs (AMD EPYC), summing to 16 min.", "r²SCAN+rVV10 relaxation in a fixed cell, 10 runs (8 atoms, 72 k-points, spin-polarised, cell with vacuum): from 45 s (4 steps) to 60 s (5 steps) on 16 vCPUs (AMD EPYC), summing to 8.4 min.", "r²SCAN+rVV10 single point with band energies (8 atoms, 72 k-points, bands at 124 k-points, spin-polarised, cell with vacuum): 56 s on 16 vCPUs (AMD EPYC).", "Together these used 6.8 vCPU-hours."]}}